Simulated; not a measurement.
{"formula": "Ca4ZnCoSi4O14", "space_group": "P-4", "property": "refractive index and optical absorption", "method": {"name": "r²SCAN+U by independent particles, moved to HSE06's gap, without excitons, local fields, phonons or spin–orbit coupling", "program": "dft", "known_error": "We have no test on magnets, and in our tests on 54 other crystals with direct gaps over 1.2 eV, it missed the refractive index measured below the gap by 3% on average."}, "notes": ["In a magnet one shift for all transitions is crude, and those within an ion's own shell, which colour many such crystals, are missing.", "The onsets share the error of HSE06's gap. In our tests on 44 magnetic insulators of 3d metals, HSE06 missed the measured gap, mostly an edge of absorption, by 0.7 eV on average, and was usually too wide.", "The remaining notes are on the crystal's structure and ground state.", "In our tests on oxides, the gap in r²SCAN with a U missed measured ones by 0.5 eV on average, and was about as often too wide as too narrow.", "r²SCAN+U can choose the wrong magnetic order, or give one to a crystal that really has none."], "caution": "The crystal's structure or ground state is in some doubt; see the notes after the results.", "values": {"refractive_index_at_long_wavelengths": 1.69, "electronic_permittivity": 2.85, "refractive_index_at_589_nm": 1.71, "refractive_index_at_589_nm_by_polarisation": {"across c": 1.7, "along c": 1.71}, "birefringence_at_long_wavelengths": 0.004, "birefringence_at_589_nm": 0.003, "abbe_number": 55, "onset_of_direct_absorption_at_1_per_μm_eV": 5.09, "onset_above_band_gap_eV": 0.67, "onset_of_direct_absorption_at_10_per_μm_eV": 6.67, "direct_absorption_at_589_nm_per_μm": 0, "efficiency_of_an_ideal_solar_cell_0.5_μm_thick_by_direct_absorption_percent": 0.0}, "structure": {"cell": {"a": 7.821, "c": 4.997}, "sites": [["Ca", "4h", 0.1682, 0.3311, 0.4977], ["Zn", "1a", 0, 0, 0], ["Co", "1c", 0.5, 0.5, 0], ["Si", "4h", 0.1403, 0.6414, 0.9321], ["O", "2g", 0, 0.5, 0.8157], ["O", "4h", 0.0807, 0.8148, 0.7785], ["O", "4h", 0.1424, 0.6419, 0.2517], ["O", "4h", 0.3137, 0.5834, 0.7768]], "relaxed_in": "r²SCAN+U (U = 2.3 eV on Co)", "starting_structure": "a calculated one from the Alexandria database"}, "ground_state": {"method": "r²SCAN+U", "program": "dft", "energy_above_hull_meV_per_atom": 11, "magnetic_order": "ferromagnetic", "kind_of_order_is_decided_in_this_method": false}, "notes_on_the_results": {"notes": ["Every transition is moved up by 0.79 eV, which makes the least direct gap 4.54 eV, as in HSE06. The band gap in HSE06 is 4.42 eV, and without a phonon or the flip of a spin nothing is absorbed between the two.", "The transition across r²SCAN+U's least direct gap, at Γ, is forbidden or nearly so: its Kane energy 2|p|²/m is under 0.01 eV. The first transition at that point whose mean Kane energy is 1 eV or more lies 1.48 eV higher.", "Direct absorption that is under 1 per μm, but can still matter in a thick piece, begins at the least direct gap of 4.54 eV.", "Some polarisation reaches 1 per μm at 5.08 eV, and each has done so by 5.36 eV. But they don't all reach it at once until 6.02 eV. By axis, it is first reached at 5.08 eV across c and 5.35 eV along c.", "Up to 12 eV, the mean ε₂, smoothed, has a peak of 3.5 at 9.6 eV.", "The remaining notes are on the crystal's structure and ground state.", "The magnetic order is undecided, since the lowest states are too close to rank with confidence."]}, "run_times": {"this_property": ["HSE06 single point (24 atoms, 16 k-points, spin-polarised): 32 s on 16 vCPUs (AMD EPYC).", "r²SCAN+U single point with independent-particle optics, 2 runs (24 atoms, 128 k-points, spin-polarised): 65 s (1 k-point for the optics, 65 empty bands) and 8.9 min (93 empty bands) on 16 vCPUs (AMD EPYC).", "Together these used 2.8 vCPU-hours."]}}